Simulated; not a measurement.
{"formula": "Ba2AgSb", "space_group": "Fm-3m", "property": "point defect", "of": {"defect": "N on Sb's site"}, "method": {"name": "HSE06 supercell at one k-point, with the atoms held where r²SCAN+rVV10 left them after a search in PBEsol, and corrected for its size", "program": "VASP 6.6.1, with our DFT code for the band gap and the permittivities, and pydefect 0.10.1 for the correction"}, "notes": ["Charges from +2 to −2 were calculated, in a supercell of 48 atoms whose images lie 11.7 Å apart. There, at one mean-value k-point, away from Γ, VASP relaxed 16 defect structures with PBEsol, and then, with r²SCAN+rVV10, the best at each charge that the defect held. A relaxation stops, often at its first step in the second functional, once it is predicted to gain under 4 meV more in the first or 8 meV in the second, and that gain is counted. One that runs out of steps may have up to 50 meV left. The size correction (after Kumagai and Oba) uses a static permittivity of 34.", "VASP then ran HSE06 on one of the defect's structures and on the perfect cell, with the atoms held. Those are the states that were stable in r²SCAN or might become so, and the hybrid hasn't tested any other charge. The valence-band top is the perfect cell's highest level, moved by r²SCAN's step from its k-point to the true top, and the gap of 0.5 eV is HSE06's by our DFT code. These values leave out spin–orbit coupling, which hardly changes the ground state's gap."], "caution": "Some of these results are doubtful; see the notes after them.", "structure": {"cell": {"a": 8.259}, "sites": [["Ba", "8c", 0.25, 0.25, 0.25], ["Ag", "4a", 0, 0, 0], ["Sb", "4b", 0.5, 0.5, 0.5]], "relaxed_in": "r²SCAN+rVV10", "starting_structure": "a calculated one from the Alexandria database"}, "values": {"host_band_gap_eV": 0.48, "stable_charges": [0], "transition_levels": []}, "ground_state": {"method": "r²SCAN+rVV10", "program": "our DFT code", "energy_above_hull_meV_per_atom": 48, "magnetic_order": "none"}, "notes_on_the_results": {"notes": ["The defect is neutral at every Fermi level, with no level found in the gap. No positive state was found to be stable in the gap. No negative state was found to be stable in the gap.", "Counting from the valence-band top, the study from r²SCAN+rVV10's energies, in the same gap, has no level in the gap.", "At a charge of 0, it has 1 Ag at 2.17 Å and 4 Ba at 2.69 Å, where Sb had 8 Ba at 3.58 Å and 6 Ag at 4.13 Å (of which 4 Ba are now 5.12 to 5.24 Å away and 5 Ag are now 4.60 to 6.14 Å away), and lies 2.1 Å off the site.", "At a charge of 0 it has moved so far that it is really an interstitial beside a vacancy. An electron that might trap itself beside it wasn't sought. Only the nearest neighbours are listed, so longer bonds may be left out.", "The remaining notes are on the crystal's structure and ground state.", "In r²SCAN+rVV10, a gap as narrow as this crystal's is often half the real one, or less."], "on_the_method": {"known_error": "This sort of defect wasn't checked systematically, but donors' levels deeper than 0.1 eV were 0.3 eV from measured ones on average, and anion vacancies' 0.5 eV."}}, "run_times": {"this_property": ["Our DFT code, r²SCAN single point, 2 runs (4 atoms): 5 s (4×4×4 k-mesh) and 6 s (7×7×7 k-mesh) on 4 vCPUs (AMD EPYC).", "Our DFT code, r²SCAN single point with band energies, 4 runs (4 atoms, 6×6×6 k-mesh): from 5 s (bands at 7 k-points) to 8 s (bands at 49 k-points) on 4 vCPUs (AMD EPYC), summing to 26 s.", "Our DFT code, HSE06 single point with band energies (4 atoms, 5×5×5 k-mesh, bands at 5 k-points): 57 s on 16 vCPUs (AMD EPYC).", "Our DFT code, r²SCAN single point with band energies (4 atoms, 5×5×5 k-mesh, bands at 4 k-points): 5 s on 4 vCPUs (Intel Xeon).", "Our DFT code, r²SCAN DFPT Γ-point phonons, permittivity and Born charges with their ground state (4 atoms, 6×6×6 k-mesh, 9×9×9 k-mesh for the density and further k-points of its own for the field's response): 98 s on 4 vCPUs (Intel Xeon).", "pydefect, finite-size charge corrections, 13 runs: 2 to 4 s each on 4 vCPUs, summing to 37 s.", "Its runs, timed or not, include those on the perfect crystal, and the semilocal search for the defect's structures."]}}